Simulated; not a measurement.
{"formula": "SnSiSe3", "space_group": "P2_1/c", "property": "point defect", "of": {"defect": "Se vacancy", "site": ["Se", "4e", 0.5102, 0.7237, 0.8065]}, "method": {"name": "HSE06 supercell at one k-point, with the atoms held where r²SCAN+rVV10 left them after a search in PBEsol, and corrected for its size", "program": "VASP 6.6.1, with our DFT code for the band gap and the permittivities, and pydefect 0.10.1 for the correction", "known_error": "Seven anion vacancies' levels were 0.5 eV from measured ones on average."}, "notes": ["Charges from +2 to −2 were calculated, in a supercell of 60 atoms whose images lie 10.9 Å apart. There, at one mean-value k-point, away from Γ, VASP relaxed 17 defect structures with PBEsol, and then, with r²SCAN+rVV10, the best at each charge that the defect held. A relaxation stops, often at its first step in the second functional, once it is predicted to gain under 4 meV more in the first or 8 meV in the second, and that gain is counted. One that runs out of steps may have up to 50 meV left. The size correction (after Kumagai and Oba) uses a static permittivity of 9 to 29 by axis. Of three sites it is on the one that is lowest at a charge of +2, by 0.41 and 0.63 eV in PBEsol. Its other charges were started only there, and on another site its levels may differ.", "Only the nearest neighbours are listed, so longer bonds may be left out.", "The remaining notes are on the crystal's structure and ground state.", "The gap in r²SCAN+rVV10 is typically 20 to 30% too narrow, by our tests."], "structure": {"cell": {"a": 7.502, "b": 10.893, "c": 7.007, "beta": 105.83}, "sites": [["Sn", "4e", 0.1307, 0.0617, 0.2821], ["Si", "4e", 0.3125, 0.7151, 0.4887], ["Se", "4e", 0.0481, 0.6756, 0.9072], ["Se", "4e", 0.23, 0.5156, 0.4224], ["Se", "4e", 0.5102, 0.7237, 0.8065]], "relaxed_in": "r²SCAN+rVV10", "starting_structure": "a calculated one from the Alexandria database"}, "values": {"host_band_gap_eV": 2.21, "stable_charges": null, "transition_levels": [{"charges": "+2/0", "above_valence_band_eV": null, "below_conduction_band_eV": null}, {"charges": "0/-2", "above_valence_band_eV": null, "below_conduction_band_eV": null}]}, "ground_state": {"method": "r²SCAN+rVV10", "program": "our DFT code", "energy_above_hull_meV_per_atom": 10, "magnetic_order": "none"}, "notes_on_the_results": {"notes": ["VASP then ran HSE06 on four of the defect's structures and on the perfect cell, with the atoms held. Those are the states that were stable in r²SCAN or might become so, and the hybrid hasn't tested any other charge. The valence-band top is the perfect cell's highest level, moved by r²SCAN's step from its k-point to the true top, and the gap of 2.2 eV is HSE06's by our DFT code. These values leave out spin–orbit coupling, which narrows the ground state's gap by 0.04 eV.", "As the Fermi level rises through the gap, the defect's charge seems to go from +2 to 0, then −2. (+2/0) isn't settled: at a charge of +1, the search for a trapped electron found only one that has at most a quarter of its orbital on any one atom, and whose depth this method can't give. Such a carrier can still be a small polaron that one atom shares with its neighbours. By r²SCAN or r²SCAN+rVV10, with the self-interaction taken out, most that we examined had over two thirds of their orbital on seven atoms. Whatever that state's energy, the charges +2 and 0 cross 1.07 eV above the valence-band top and 1.14 eV below the conduction-band bottom. The charge of 0 may not be stable at all, since the state at a charge of +1 may lie lower. (0/−2) isn't settled, and came out 1.31 eV above the valence-band top and 0.90 eV below the conduction-band bottom. It takes more than one electron at once (negative U), and there the charge −1 lies 0.18 eV higher.", "Counting from the valence-band top, the study from r²SCAN+rVV10's energies, in the same gap, has (+2/0) unsettled at 0.85 eV; (0/−2) at 1.21 eV. Not all of that study's levels are settled.", "At a charge of +2, one Si atom nearby moves 1.3 Å away from the site, and then has 4 Se at 2.22 to 2.40 Å, while one other Si atom moves 1.2 Å away from the site. At a charge of 0, its 2 nearest Si (at first 2.31 Å away) move about 0.25 Å inwards. At a charge of −2, one Si atom nearby moves 1.2 Å towards the site, and then has 2 Se at 2.41 Å and 1 Si at 2.43 Å.", "The study in r²SCAN has these doubts, which the hybrid hasn't tested. With the Fermi level at the conduction-band bottom, Sn on Se's site and a distant vacancy of Sn together cost 1.7 eV less, so there this vacancy may turn into such a pair. With the Fermi level at the conduction-band bottom, Si on Se's site and a distant vacancy of Si together cost 2.5 eV less, so there this vacancy may turn into such a pair."]}, "run_times": {"this_property": ["Our DFT code, r²SCAN single point (20 atoms, 20 k-points): 14 s on 4 vCPUs (AMD EPYC).", "Our DFT code, r²SCAN single point (20 atoms, 90 k-points): 15 s on 16 vCPUs (AMD EPYC).", "Our DFT code, r²SCAN single point with band energies, 6 runs (20 atoms): from 10 s (20 k-points, bands at 15 k-points) to 21 s (20 k-points, bands at 62 k-points) on 16 vCPUs, summing to 86 s.", "Our DFT code, r²SCAN single point with band energies (20 atoms, 20 k-points, bands at 4 k-points): 18 s on 4 vCPUs (AMD EPYC).", "Our DFT code, HSE06 single point with band energies (20 atoms, 20 k-points, bands at 4 k-points): 3.2 min on 32 vCPUs (Intel Xeon).", "Our DFT code, r²SCAN DFPT Γ-point phonons, permittivity and Born charges with their ground state (20 atoms, 36 k-points, further k-points of its own for the field's response): 4.3 min on 16 vCPUs (Intel Xeon).", "pydefect, finite-size charge corrections, 22 runs: 2 to 5 s each on 4 vCPUs, summing to 59 s.", "Its runs, timed or not, include those on the perfect crystal, and the semilocal search for the defect's structures."]}}